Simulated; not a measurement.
{"material": "NbN on Cd₂SeTe(110)", "family": "semiconductors under one contact", "design": {"semiconductor": "Cd2SeTe", "face": "(110)", "contact": "NbN"}, "name": "NbN on Cd₂SeTe(110)", "semiconductor": "Cd2SeTe", "semiconductor_face": "(110)", "contact": "NbN", "contact_structure": "rock salt", "contact_space_group": "Fm-3m", "spin": "none, so any magnetic order is left out", "terminating_element": null, "segregated_element": null, "method": "Periodic cells of alternating semiconductor and contact, each with two interfaces and its own orientation of the contact, which takes the strain. The learned potential PET-MAD chose each cell's endings and arrangement. Our DFT code then relaxed all but the semiconductor's middle in r²SCAN (PAW, 480 eV). A barrier joins r²SCAN's Fermi level to the bulk's HSE06 band edges through the electrostatic potential in that middle, with spin–orbit coupling in the valence edge. It and the interface energy are means of the cell's two interfaces. The interface energy is against the bulk semiconductor and a bulk supercell of the strained contact that is free to distort, at the chemical potentials given, which are in the middle of any range that is left free, and against the pure element for any added atoms. That supercell has the area in which the cell was searched, and is at least 8 Å thick. The interface energy with no reservoir has each cell at the potentials that favour it least, of those that the two crystals allow with the difference between the two mixed elements held as given. A relaxation has settled once its forces are under 0.12 eV/Å and the next step promises under 0.03 eV, or once they are under 0.35 eV/Å and two steps have gained under 0.03 eV.", "check_against_measurements": {"summary": "The calculated electron barriers were compared with 84 published values, for cleanly laid metals and a few silicides on 16 semiconductors, and their difference between two semiconductors under one contact was 0.42 eV off (root mean square), or 0.38 eV without two partly finished cases. Diamond, SiC, GaN and ZnO were then set aside, as their barriers had been 0.6 to 1.2 eV off in separate checks of changing the contact, and on the other eleven it was 0.30 eV off, against 0.58 eV for predicting none, with barriers that were 0.16 eV too low on average, and nearly 0.4 eV on ZnS, ZnTe and CdTe. The difference between two contacts on one III–V crystal was worse than predicting none, and so was that between two nitrides or other such compounds on Si or Ge. On Ge, counting a later comparison, six of the seven contacts that were calculated under 0.35 eV measure 0.49 to 0.60. The ordered alloys, InAs, GaSb, AlSb, AlP, BP, BAs, BeTe, CdSe, the polar faces of CdS, compound contacts on any of these but Si and Ge, hole barriers, interface energies and the effect of changing the face are unchecked.", "properties": {"electron barrier": {"bar": "missed, with an error in a change of 0.42 eV, against a bar of 0.40 and 1.50 for predicting no change, once two partly finished cases are counted", "least_change_taken_as_resolved": "0.45 eV"}}, "failed": {"a barrier's change between two contacts on one III–V crystal": "an error in a change of 0.22 eV, against a bar of 0.40 and 0.17 for predicting no change", "a barrier's change between two nitrides or other such compounds on Si or Ge": "an error in a change of 0.36 eV, against a bar of 0.40 and 0.26 for predicting no change"}}, "notes": ["every interface is clean and at 0 K; the search lets the outer 3 to 4 Å of each crystal mix, which for a reactive metal can take up most or all of the contact, as that may be only 11 Å thick", "the search is short and can miss the lowest arrangement, and the barriers have no image lowering or band bending", "the k-mesh is shifted to leave out the zone's centre, so states at a band's very edge aren't sampled; a negative barrier means that the Fermi level lies in the band, and its size is rough", "VASP supplied the band edges' small steps from the k-mesh to the true extrema, and the spin–orbit shift", "the two mixed elements' chemical potentials differ as the energies of formation of CdSe and CdTe do, or as nearly as the contact allows", "Cd₂SeTe is an ordered crystal, which stands for the alloy with equal parts", "a parent compound's calculated gap is 0.2 to 0.4 eV too narrow, so this crystal's is probably narrower than the real alloy's"], "caution": "Some of these results are doubtful; see the notes after them.", "electron_barrier_eV": -0.02, "hole_barrier_eV": 1.11, "hse06_band_gap_eV": 1.1, "interface_energy_J_per_m2": 1.13, "interface_energy_with_no_reservoir_J_per_m2": 1.49, "values_are": "means over the cells", "cells_without_a_result": 0, "barrier_standard_error_eV": 0.29, "barrier_standard_error_is": "from these cells' scatter", "chemical_potentials_against_the_elements_eV": {"Cd": -0.55, "Se": -0.95, "Te": -0.55, "Nb": -1.11, "N": -1.11}, "cells": [{"contact_face": "(100)", "contact_strains_percent": [1.4, -3.8], "area_angstrom2": 56.9, "formula": "Cd19N36Nb34Se12Te10", "electron_barrier_eV": 0.49, "hole_barrier_eV": 0.61, "interface_energy_J_per_m2": 1.12, "rough_electron_barriers_at_the_semiconductors_upper_and_lower_faces_from_the_field_in_its_middle_eV": [0.44, 0.54], "k_mesh": [4, 4, 1], "largest_force_eV_per_angstrom": 0.292, "relaxation_settled": false, "thickest_mixed_layer_angstrom": 0.0, "contact_atoms": 70, "contact_atoms_over_3.6_angstrom_from_the_semiconductors": 50, "structure_from_the_learned_potential": {"lattice_angstrom": [[0.0, 6.324, 0.0], [-9.002, 0.0, 0.0], [-2.472, -1.366, 36.712]], "species": ["N", "N", "Nb", "Nb", "Nb", "N", "N", "Nb", "N", "N", "Nb", "Nb", "N", "N", "N", "Nb", "Nb", "Nb", "Nb", "N", "N", "N", "Nb", "Se", "Se", "Te", "Te", "Cd", "Cd", "Se", "Cd", "Se", "Cd", "Cd", "Te", "Cd", "Te", "Se", "Cd", "Se", "Cd", "Cd", "Te", "Cd", "Te", "Se", "Cd", "Se", "Cd", "Cd", "Te", "Cd", "Te", "Se", "Cd", "Se", "Cd", "Cd", "Cd", "Te", "Te", "Se", "Se", "Cd", "N", "N", "Nb", "Nb", "N", "N", "N", "N", "Nb", "Nb", "Nb", "Nb", "Nb", "Nb", "Nb", "N", "Nb", "Nb", "N", "N", "N", "N", "N", "Nb", "Nb", "Nb", "Nb", "Nb", "Nb", "N", "N", "N", "N", "N", "N", "Nb", "Nb", "Nb", "Nb", "Nb", "Nb", "N", "N", "N", "N", "N", "N"], "cartesian_positions_angstrom": [[-1.34, 4.465, -14.569], [-7.313, 4.603, -14.533], [-8.733, 3.0, -14.776], [-5.826, 2.942, -14.776], [-5.79, -0.168, -14.754], [-4.299, 4.551, -14.543], [-7.334, 1.335, -14.565], [-2.888, 2.881, -14.711], [-1.278, 1.459, -14.506], [-4.326, 1.355, -14.623], [-8.895, 6.11, -14.692], [-2.771, -0.149, -14.671], [-5.918, 3.009, -12.643], [-5.928, 6.084, -12.609], [-8.728, 2.914, -12.63], [-1.185, 4.544, -12.451], [-7.113, 1.398, -12.491], [-1.526, 1.308, -12.462], [-4.167, 4.501, -12.412], [-8.785, -0.102, -12.499], [-2.768, 2.995, -12.476], [-2.79, 6.036, -12.401], [-7.309, 4.541, -12.103], [-5.34, 4.359, -10.183], [-0.026, 4.286, -10.135], [-2.248, 1.546, -9.301], [-6.881, 1.493, -9.289], [-4.524, 0.071, -8.687], [-0.079, 0.007, -8.462], [-4.498, 4.661, -6.658], [-6.739, 3.152, -6.915], [-0.014, 4.566, -6.534], [-2.28, 3.144, -6.893], [-4.501, 6.213, -4.5], [-6.751, 1.58, -4.5], [0.0, 6.213, -4.5], [-2.25, 1.58, -4.5], [-4.501, 4.744, -2.25], [-6.751, 3.273, -2.25], [0.0, 4.744, -2.25], [-2.25, 3.273, -2.25], [-4.501, 6.213, 0.0], [-6.751, 1.58, 0.0], [0.0, 6.213, 0.0], [-2.25, 1.58, 0.0], [-4.501, 4.744, 2.25], [-6.751, 3.273, 2.25], [0.0, 4.744, 2.25], [-2.25, 3.273, 2.25], [-4.501, 6.213, 4.5], [-6.751, 1.58, 4.5], [0.0, 6.213, 4.5], [-2.25, 1.58, 4.5], [-4.489, 4.658, 6.648], [-6.756, 3.178, 6.867], [-0.015, 4.665, 6.652], [-2.248, 3.149, 6.867], [-4.682, 0.097, 8.6], [-8.819, 0.089, 8.624], [-2.253, 1.456, 9.202], [-6.748, 1.761, 9.301], [-4.771, 4.515, 10.514], [-8.733, 4.489, 10.506], [-2.252, 3.967, 10.65], [-6.797, -0.064, 12.965], [-6.756, 3.21, 13.1], [-8.461, 4.88, 13.022], [-5.073, 4.698, 13.029], [-0.776, 0.107, 13.096], [-3.826, 3.048, 13.178], [-3.826, 0.065, 13.169], [-0.776, 3.088, 13.171], [-2.27, 1.568, 13.237], [-5.401, 1.537, 13.254], [-8.195, 1.606, 13.236], [-6.888, 0.052, 15.241], [-6.718, 3.12, 15.357], [-3.81, 3.226, 15.394], [-0.773, -0.067, 15.364], [-2.298, 4.746, 15.212], [-3.726, 6.223, 15.379], [-0.858, 3.288, 15.334], [-2.287, 1.584, 15.22], [-8.236, 4.687, 15.182], [-5.345, 4.81, 15.225], [-8.378, 1.668, 15.235], [-5.226, 1.502, 15.265], [-8.362, 4.748, 17.388], [-5.22, 4.696, 17.421], [-2.265, 4.758, 17.449], [-8.214, 1.574, 17.377], [-5.285, 1.639, 17.415], [-2.327, 1.57, 17.405], [-0.784, 3.114, 17.64], [-6.802, 3.217, 17.674], [-3.744, 3.164, 17.723], [-0.782, 0.051, 17.667], [-6.749, -0.044, 17.547], [-3.81, -0.003, 17.704], [-6.834, 3.164, 19.948], [-3.739, 3.18, 19.974], [-0.758, 3.131, 19.915], [-6.787, 0.005, 19.889], [-3.794, 0.003, 19.988], [-0.751, 0.046, 19.933], [-8.253, 1.576, 19.592], [-5.284, 1.613, 19.688], [-2.3, 1.57, 19.627], [-8.295, 4.761, 19.625], [-5.29, 4.724, 19.71], [-2.251, 4.768, 19.713]]}, "structure_relaxed_in_r2scan": {"lattice_angstrom": [[0.0, 6.324, 0.0], [-9.002, 0.0, 0.0], [-2.648, -1.409, 36.573]], "species": ["N", "N", "Nb", "Nb", "Nb", "N", "N", "Nb", "N", "N", "Nb", "Nb", "N", "N", "N", "Nb", "Nb", "Nb", "Nb", "N", "N", "N", "Nb", "Se", "Se", "Te", "Te", "Cd", "Cd", "Se", "Cd", "Se", "Cd", "Cd", "Te", "Cd", "Te", "Se", "Cd", "Se", "Cd", "Cd", "Te", "Cd", "Te", "Se", "Cd", "Se", "Cd", "Cd", "Te", "Cd", "Te", "Se", "Cd", "Se", "Cd", "Cd", "Cd", "Te", "Te", "Se", "Se", "Cd", "N", "N", "Nb", "Nb", "N", "N", "N", "N", "Nb", "Nb", "Nb", "Nb", "Nb", "Nb", "Nb", "N", "Nb", "Nb", "N", "N", "N", "N", "N", "Nb", "Nb", "Nb", "Nb", "Nb", "Nb", "N", "N", "N", "N", "N", "N", "Nb", "Nb", "Nb", "Nb", "Nb", "Nb", "N", "N", "N", "N", "N", "N"], "cartesian_positions_angstrom": [[-1.164, 4.383, -14.611], [-7.152, 4.645, -14.816], [-8.502, 2.967, -14.822], [-5.72, 2.94, -14.668], [-5.585, -0.179, -14.736], [-4.123, 4.543, -14.68], [-7.172, 1.267, -14.624], [-2.754, 2.872, -14.688], [-1.113, 1.509, -14.51], [-4.148, 1.358, -14.831], [-8.814, 6.101, -14.644], [-2.534, -0.204, -14.58], [-5.79, 3.088, -12.689], [-5.785, 6.015, -12.666], [-8.518, 2.982, -12.633], [-1.032, 4.563, -12.453], [-7.176, 1.399, -12.545], [-1.5, 1.36, -12.442], [-4.127, 4.561, -12.485], [-8.599, -0.167, -12.479], [-2.66, 3.016, -12.506], [-2.664, 6.06, -12.363], [-7.155, 4.556, -11.954], [-5.121, 4.288, -10.167], [0.014, 4.265, -10.104], [-2.251, 1.566, -9.298], [-6.867, 1.462, -9.296], [-4.5, 0.058, -8.706], [-0.093, 0.025, -8.467], [-4.493, 4.663, -6.64], [-6.722, 3.161, -6.924], [0.003, 4.572, -6.535], [-2.266, 3.173, -6.883], [-4.501, 6.213, -4.5], [-6.751, 1.58, -4.5], [0.0, 6.213, -4.5], [-2.25, 1.58, -4.5], [-4.501, 4.744, -2.25], [-6.751, 3.273, -2.25], [0.0, 4.744, -2.25], [-2.25, 3.273, -2.25], [-4.501, 6.213, 0.0], [-6.751, 1.58, 0.0], [0.0, 6.213, 0.0], [-2.25, 1.58, 0.0], [-4.501, 4.744, 2.25], [-6.751, 3.273, 2.25], [0.0, 4.744, 2.25], [-2.25, 3.273, 2.25], [-4.501, 6.213, 4.5], [-6.751, 1.58, 4.5], [0.0, 6.213, 4.5], [-2.25, 1.58, 4.5], [-4.494, 4.653, 6.637], [-6.775, 3.217, 6.844], [-0.043, 4.66, 6.637], [-2.266, 3.142, 6.882], [-4.694, 0.077, 8.605], [-8.875, 0.075, 8.627], [-2.289, 1.443, 9.264], [-6.78, 1.735, 9.267], [-4.804, 4.452, 10.428], [-8.807, 4.442, 10.422], [-2.304, 3.986, 10.79], [-6.812, -0.148, 12.637], [-6.801, 3.143, 13.019], [-8.437, 4.867, 12.904], [-5.236, 4.702, 12.911], [-0.806, 0.062, 12.99], [-3.877, 2.997, 13.06], [-3.826, -0.012, 13.056], [-0.779, 3.011, 13.091], [-2.339, 1.462, 13.13], [-5.441, 1.431, 13.06], [-8.167, 1.493, 13.06], [-6.909, -0.113, 14.907], [-6.644, 3.101, 15.253], [-3.962, 3.131, 15.158], [-0.856, -0.101, 15.23], [-2.366, 4.614, 15.109], [-3.649, 6.199, 15.228], [-0.877, 3.277, 15.102], [-2.315, 1.602, 15.138], [-8.303, 4.625, 15.16], [-5.314, 4.829, 15.214], [-8.315, 1.558, 15.148], [-5.304, 1.363, 15.125], [-8.497, 4.745, 17.39], [-5.279, 4.772, 17.444], [-2.185, 4.715, 17.38], [-8.154, 1.547, 17.447], [-5.371, 1.533, 17.333], [-2.449, 1.575, 17.263], [-0.791, 2.994, 17.324], [-6.817, 3.256, 17.493], [-3.811, 3.198, 17.504], [-0.809, 0.144, 17.491], [-6.85, -0.122, 17.201], [-3.803, -0.052, 17.558], [-6.961, 3.226, 19.733], [-3.854, 3.164, 19.821], [-0.659, 3.219, 19.53], [-6.718, 0.033, 19.446], [-3.726, 0.071, 19.852], [-0.96, 0.074, 19.803], [-8.299, 1.492, 19.605], [-5.326, 1.636, 19.582], [-2.306, 1.727, 19.471], [-8.343, 4.94, 19.564], [-5.291, 4.762, 19.68], [-2.317, 4.68, 19.643]]}}, {"contact_face": "(110)", "contact_strains_percent": [2.0, 1.4], "area_angstrom2": 56.9, "formula": "Cd19N36Nb36Se13Te11", "electron_barrier_eV": -0.04, "hole_barrier_eV": 1.14, "interface_energy_J_per_m2": 1.11, "rough_electron_barriers_at_the_semiconductors_upper_and_lower_faces_from_the_field_in_its_middle_eV": [0.17, -0.25], "k_mesh": [4, 4, 1], "largest_force_eV_per_angstrom": 0.397, "relaxation_settled": false, "thickest_mixed_layer_angstrom": 0.0, "contact_atoms": 72, "contact_atoms_over_3.6_angstrom_from_the_semiconductors": 54, "structure_from_the_learned_potential": {"lattice_angstrom": [[4.501, 6.324, 0.0], [-4.501, 6.324, 0.0], [2.282, -1.333, 38.485]], "species": ["Nb", "Nb", "N", "N", "N", "N", "Nb", "Nb", "Nb", "Nb", "Nb", "Nb", "N", "N", "N", "N", "N", "N", "N", "N", "Nb", "Nb", "Nb", "Nb", "Se", "Se", "Se", "Te", "Cd", "Te", "Te", "Cd", "Cd", "Se", "Cd", "Se", "Cd", "Cd", "Te", "Cd", "Te", "Se", "Cd", "Se", "Cd", "Cd", "Te", "Cd", "Te", "Se", "Cd", "Se", "Cd", "Cd", "Te", "Cd", "Te", "Se", "Cd", "Se", "Cd", "Cd", "Cd", "Te", "Te", "Se", "Se", "N", "N", "Nb", "Nb", "Nb", "Nb", "N", "N", "Nb", "Nb", "Nb", "Nb", "N", "N", "N", "N", "N", "N", "N", "N", "Nb", "Nb", "Nb", "Nb", "Nb", "Nb", "Nb", "Nb", "N", "N", "N", "N", "Nb", "Nb", "Nb", "Nb", "N", "N", "N", "N", "Nb", "Nb", "Nb", "Nb", "N", "N", "N", "N"], "cartesian_positions_angstrom": [[-0.145, 4.518, -17.584], [-0.15, 10.89, -17.473], [2.093, 7.735, -17.546], [-2.396, 7.635, -17.534], [2.066, 4.553, -17.496], [-2.423, 4.59, -17.487], [-0.143, 7.759, -17.426], [-0.142, 1.35, -17.434], [-2.128, 2.979, -15.984], [2.348, 6.132, -15.997], [-2.11, 9.276, -15.99], [-2.113, 6.225, -15.837], [0.071, 6.086, -15.976], [0.109, 9.362, -15.907], [0.103, 2.979, -15.946], [-4.411, 6.11, -15.888], [2.31, 4.544, -14.57], [-2.102, 4.565, -14.608], [-2.2, 7.72, -14.573], [2.235, 7.718, -14.5], [0.155, 7.72, -14.459], [-0.258, 1.404, -14.44], [-0.101, 4.528, -14.388], [-0.22, 10.887, -14.374], [0.06, 9.322, -12.409], [-0.054, 2.96, -12.392], [-0.009, 12.466, -12.387], [0.159, 6.113, -12.16], [-2.266, 7.824, -12.09], [2.263, 8.084, -9.286], [-2.258, 7.914, -9.122], [0.109, 6.596, -8.467], [-0.106, 0.275, -8.427], [-0.004, 10.99, -6.688], [2.236, 3.234, -6.803], [-0.011, 4.683, -6.697], [-2.251, 3.15, -6.866], [0.0, 12.537, -4.5], [-2.25, 7.905, -4.5], [0.0, 6.213, -4.5], [2.25, 7.905, -4.5], [0.0, 11.068, -2.25], [2.25, 3.273, -2.25], [0.0, 4.744, -2.25], [-2.25, 3.273, -2.25], [0.0, 12.537, 0.0], [-2.25, 7.905, 0.0], [0.0, 6.213, 0.0], [2.25, 7.905, 0.0], [0.0, 11.068, 2.25], [2.25, 3.273, 2.25], [0.0, 4.744, 2.25], [-2.25, 3.273, 2.25], [0.0, 12.537, 4.5], [-2.25, 7.905, 4.5], [0.0, 6.213, 4.5], [2.25, 7.905, 4.5], [0.005, 11.041, 6.678], [2.279, 3.259, 6.76], [0.007, 4.666, 6.646], [-2.262, 3.26, 6.76], [-0.013, 6.193, 8.814], [-0.019, 12.525, 8.923], [2.232, 8.017, 9.288], [-2.203, 8.015, 9.302], [-2.31, 4.795, 9.854], [2.206, 4.792, 9.857], [-0.014, 6.382, 11.875], [-0.012, 9.501, 11.839], [2.135, 9.512, 11.828], [-2.064, 9.518, 11.838], [2.249, 6.371, 11.903], [-2.123, 6.353, 11.902], [-0.049, 0.029, 11.911], [-0.093, 3.196, 11.95], [-0.183, 1.615, 13.186], [-0.164, 4.767, 13.206], [-0.159, 11.104, 13.289], [-0.143, 7.939, 13.333], [-2.395, 4.773, 13.334], [2.093, 4.769, 13.295], [-2.405, 7.955, 13.313], [2.112, 7.952, 13.407], [0.119, 0.071, 14.834], [0.048, 3.206, 14.883], [0.052, 9.535, 14.918], [0.119, 6.303, 14.866], [-2.141, 6.403, 14.865], [2.364, 6.323, 14.888], [2.326, 3.197, 14.802], [-2.15, 3.208, 14.892], [-0.162, 4.81, 16.426], [-0.161, 7.875, 16.346], [-0.163, 11.185, 16.36], [-0.168, 1.574, 16.378], [2.064, 7.938, 16.366], [-2.438, 4.806, 16.341], [-2.412, 8.018, 16.406], [2.084, 4.697, 16.407], [-2.089, 6.36, 17.801], [2.17, 3.211, 18.063], [2.409, 6.354, 17.804], [-2.195, 3.223, 17.818], [-0.025, 9.527, 17.928], [0.14, 0.046, 17.978], [-0.02, 3.16, 17.886], [0.143, 6.396, 17.98], [0.163, 1.695, 19.511], [0.14, 4.715, 19.44], [0.161, 7.972, 19.573], [0.148, 11.098, 19.541], [2.377, 4.893, 19.471], [2.373, 7.97, 19.411], [-2.138, 4.793, 19.414], [-2.099, 7.838, 19.445]]}, "structure_relaxed_in_r2scan": {"lattice_angstrom": [[4.501, 6.324, 0.0], [-4.501, 6.324, 0.0], [2.234, -1.548, 38.641]], "species": ["Nb", "Nb", "N", "N", "N", "N", "Nb", "Nb", "Nb", "Nb", "Nb", "Nb", "N", "N", "N", "N", "N", "N", "N", "N", "Nb", "Nb", "Nb", "Nb", "Se", "Se", "Se", "Te", "Cd", "Te", "Te", "Cd", "Cd", "Se", "Cd", "Se", "Cd", "Cd", "Te", "Cd", "Te", "Se", "Cd", "Se", "Cd", "Cd", "Te", "Cd", "Te", "Se", "Cd", "Se", "Cd", "Cd", "Te", "Cd", "Te", "Se", "Cd", "Se", "Cd", "Cd", "Cd", "Te", "Te", "Se", "Se", "N", "N", "Nb", "Nb", "Nb", "Nb", "N", "N", "Nb", "Nb", "Nb", "Nb", "N", "N", "N", "N", "N", "N", "N", "N", "Nb", "Nb", "Nb", "Nb", "Nb", "Nb", "Nb", "Nb", "N", "N", "N", "N", "Nb", "Nb", "Nb", "Nb", "N", "N", "N", "N", "Nb", "Nb", "Nb", "Nb", "N", "N", "N", "N"], "cartesian_positions_angstrom": [[0.163, 4.656, -17.676], [0.222, 11.102, -17.509], [2.283, 7.764, -17.559], [-2.188, 7.697, -17.554], [2.452, 4.48, -17.477], [-2.06, 4.521, -17.523], [0.076, 7.742, -17.38], [0.107, 1.331, -17.454], [-2.244, 2.982, -15.892], [2.241, 6.063, -16.048], [-2.235, 9.227, -15.919], [-2.33, 6.075, -15.91], [-0.026, 6.11, -15.999], [0.006, 9.398, -15.988], [0.043, 2.999, -16.028], [-4.518, 6.134, -15.796], [2.279, 4.509, -14.438], [-2.157, 4.554, -14.668], [-2.228, 7.712, -14.666], [2.272, 7.662, -14.443], [0.271, 7.74, -14.535], [-0.271, 1.482, -14.376], [0.211, 4.561, -14.542], [-0.24, 10.772, -14.33], [0.011, 9.244, -12.378], [-0.024, 2.987, -12.399], [-0.06, 12.432, -12.377], [0.165, 6.08, -12.202], [-2.304, 7.613, -12.197], [2.271, 8.055, -9.278], [-2.253, 7.92, -9.142], [0.093, 6.602, -8.443], [-0.078, 0.251, -8.435], [0.008, 10.982, -6.675], [2.245, 3.221, -6.821], [-0.001, 4.678, -6.684], [-2.238, 3.148, -6.877], [0.0, 12.537, -4.5], [-2.25, 7.905, -4.5], [0.0, 6.213, -4.5], [2.25, 7.905, -4.5], [0.0, 11.068, -2.25], [2.25, 3.273, -2.25], [0.0, 4.744, -2.25], [-2.25, 3.273, -2.25], [0.0, 12.537, 0.0], [-2.25, 7.905, 0.0], [0.0, 6.213, 0.0], [2.25, 7.905, 0.0], [0.0, 11.068, 2.25], [2.25, 3.273, 2.25], [0.0, 4.744, 2.25], [-2.25, 3.273, 2.25], [0.0, 12.537, 4.5], [-2.25, 7.905, 4.5], [0.0, 6.213, 4.5], [2.25, 7.905, 4.5], [0.007, 11.021, 6.654], [2.284, 3.235, 6.823], [0.008, 4.635, 6.603], [-2.265, 3.232, 6.822], [0.009, 6.211, 8.72], [-0.005, 12.469, 8.919], [2.253, 7.88, 9.151], [-2.228, 7.883, 9.167], [-2.264, 4.656, 9.897], [2.202, 4.664, 9.937], [-0.02, 6.172, 11.971], [0.0, 9.245, 11.851], [2.024, 9.437, 11.871], [-1.991, 9.391, 11.886], [2.152, 6.046, 12.042], [-2.109, 6.034, 11.994], [-0.074, -0.148, 12.015], [-0.069, 2.98, 12.112], [-0.125, 1.368, 13.389], [-0.054, 4.489, 13.296], [-0.014, 10.897, 13.276], [-0.113, 7.688, 13.526], [-2.266, 4.567, 13.513], [2.216, 4.57, 13.488], [-2.345, 7.728, 13.257], [2.145, 7.741, 13.312], [0.17, -0.207, 14.87], [0.022, 3.044, 15.021], [0.014, 9.377, 15.023], [0.171, 6.086, 14.957], [-2.073, 6.328, 14.985], [2.44, 6.31, 15.04], [2.299, 2.921, 14.831], [-2.191, 2.901, 14.882], [-0.039, 4.705, 16.556], [-0.133, 7.641, 16.5], [-0.024, 11.098, 16.5], [-0.114, 1.297, 16.479], [2.134, 7.899, 16.558], [-2.233, 4.618, 16.458], [-2.368, 7.89, 16.505], [2.296, 4.588, 16.479], [-2.126, 6.297, 17.969], [2.366, 3.077, 18.16], [2.367, 6.279, 17.966], [-2.119, 3.121, 18.157], [0.067, 9.37, 17.987], [0.092, -0.18, 18.138], [0.105, 3.01, 17.915], [0.106, 6.2, 18.147], [-0.064, 1.508, 19.474], [-0.136, 4.49, 19.562], [-0.056, 7.829, 19.606], [-0.134, 10.819, 19.677], [2.146, 4.765, 19.562], [2.24, 7.806, 19.646], [-2.381, 4.725, 19.542], [-2.298, 7.712, 19.62]]}}, {"contact_face": "(110)", "contact_strains_percent": [2.0, 1.4], "area_angstrom2": 85.4, "formula": "Cd33N54Nb54Se21Te15", "electron_barrier_eV": -0.5, "hole_barrier_eV": 1.6, "interface_energy_J_per_m2": 1.15, "rough_electron_barriers_at_the_semiconductors_upper_and_lower_faces_from_the_field_in_its_middle_eV": [-0.94, -0.07], "k_mesh": [4, 2, 1], "largest_force_eV_per_angstrom": 0.115, "relaxation_settled": true, "thickest_mixed_layer_angstrom": 0.0, "contact_atoms": 108, "contact_atoms_over_3.6_angstrom_from_the_semiconductors": 79, "structure_from_the_learned_potential": {"lattice_angstrom": [[4.501, 6.324, 0.0], [-9.002, 6.324, 0.0], [-2.562, -1.997, 40.161]], "species": ["Nb", "Nb", "Nb", "Nb", "Nb", "N", "N", "N", "Nb", "N", "N", "N", "Nb", "N", "Nb", "Nb", "N", "N", "N", "N", "Nb", "Nb", "N", "Nb", "Nb", "Nb", "N", "N", "N", "N", "N", "Nb", "Nb", "N", "Nb", "Nb", "Se", "Se", "Se", "Cd", "Cd", "Se", "Cd", "Cd", "Cd", "Te", "Te", "Te", "Cd", "Se", "Cd", "Se", "Cd", "Se", "Cd", "Cd", "Te", "Cd", "Te", "Cd", "Te", "Se", "Cd", "Se", "Cd", "Se", "Cd", "Cd", "Te", "Cd", "Te", "Cd", "Te", "Se", "Cd", "Se", "Cd", "Se", "Cd", "Cd", "Te", "Cd", "Te", "Cd", "Te", "Se", "Cd", "Se", "Cd", "Se", "Cd", "Cd", "Cd", "Cd", "Te", "Te", "Te", "Cd", "Cd", "Cd", "Se", "Se", "Se", "Se", "Se", "Nb", "Nb", "N", "Nb", "N", "Nb", "N", "N", "N", "Nb", "N", "Nb", "Nb", "N", "N", "Nb", "N", "N", "N", "Nb", "Nb", "N", "Nb", "Nb", "N", "Nb", "N", "N", "N", "N", "N", "Nb", "Nb", "Nb", "Nb", "Nb", "Nb", "N", "Nb", "N", "Nb", "N", "Nb", "N", "Nb", "N", "Nb", "N", "Nb", "N", "Nb", "N", "Nb", "N", "Nb", "N", "Nb", "N", "Nb", "N", "Nb", "N", "Nb", "N", "Nb", "N", "Nb", "N", "Nb", "N", "Nb", "N"], "cartesian_positions_angstrom": [[-5.862, 9.562, -16.818], [1.516, 7.465, -16.676], [-2.758, 10.662, -16.648], [-1.354, 6.41, -16.691], [0.159, 2.184, -16.791], [-3.6, 3.313, -16.757], [-0.652, 4.27, -16.747], [2.465, 5.448, -16.754], [-4.467, 5.379, -16.535], [-8.076, 6.422, -16.655], [-2.227, 8.482, -16.617], [-5.153, 7.513, -16.655], [0.827, 5.062, -15.25], [-1.407, 1.811, -15.272], [-2.219, 3.949, -15.171], [-0.696, 9.278, -15.159], [1.642, 2.936, -15.24], [-0.046, 7.121, -15.106], [-4.391, 10.211, -15.174], [-2.913, 6.081, -15.082], [3.854, 6.03, -15.083], [-6.609, 7.159, -14.952], [-6.007, 5.028, -14.948], [-3.576, 8.184, -14.833], [0.135, 2.28, -13.847], [1.608, 7.482, -13.83], [-0.585, 4.315, -13.786], [-5.148, 7.656, -13.737], [-3.636, 3.256, -13.742], [-2.179, 8.698, -13.654], [2.296, 5.501, -13.726], [-5.903, 9.956, -13.667], [-4.244, 5.187, -13.588], [-8.211, 6.636, -13.588], [-1.304, 6.133, -13.573], [-3.178, 11.044, -13.482], [0.318, 6.915, -11.646], [-2.661, 5.314, -11.491], [-5.9, 5.062, -11.536], [-1.642, 2.681, -11.524], [-1.63, 8.76, -11.422], [-4.689, 10.431, -11.391], [1.611, 2.546, -11.369], [-4.599, 12.185, -9.222], [-4.478, 6.163, -9.174], [-2.001, 1.64, -8.902], [-2.359, 8.003, -8.864], [-6.872, 7.677, -8.935], [0.064, 6.684, -8.582], [-4.469, 4.775, -6.835], [-2.254, 9.727, -6.639], [-4.565, 11.035, -6.778], [2.241, 3.201, -6.777], [0.06, 4.77, -6.754], [-2.202, 3.354, -6.665], [-4.501, 6.213, -4.5], [-2.25, 7.905, -4.5], [-4.501, 12.537, -4.5], [-6.751, 7.905, -4.5], [0.0, 6.213, -4.5], [2.25, 7.905, -4.5], [-4.501, 4.744, -2.25], [-2.25, 9.598, -2.25], [-4.501, 11.068, -2.25], [2.25, 3.273, -2.25], [0.0, 4.744, -2.25], [-2.25, 3.273, -2.25], [-4.501, 6.213, 0.0], [-2.25, 7.905, 0.0], [-4.501, 12.537, 0.0], [-6.751, 7.905, 0.0], [0.0, 6.213, 0.0], [2.25, 7.905, 0.0], [-4.501, 4.744, 2.25], [-2.25, 9.598, 2.25], [-4.501, 11.068, 2.25], [2.25, 3.273, 2.25], [0.0, 4.744, 2.25], [-2.25, 3.273, 2.25], [-4.501, 6.213, 4.5], [-2.25, 7.905, 4.5], [-4.501, 12.537, 4.5], [-6.751, 7.905, 4.5], [0.0, 6.213, 4.5], [2.25, 7.905, 4.5], [-4.553, 4.673, 6.684], [-2.297, 9.507, 6.827], [-4.516, 11.04, 6.776], [2.282, 3.197, 6.803], [0.043, 4.672, 6.697], [-2.262, 3.294, 6.7], [0.06, 6.55, 8.473], [-4.441, 6.49, 8.52], [-0.105, 0.272, 8.597], [-2.311, 1.862, 9.101], [-6.736, 7.906, 9.195], [-2.203, 7.93, 9.217], [-6.842, 8.288, 12.032], [-2.607, 2.46, 12.056], [-1.829, 7.814, 12.169], [0.63, 6.191, 12.099], [-5.429, 4.129, 12.17], [-4.08, 9.384, 12.237], [-2.414, 5.104, 12.214], [-0.586, 0.705, 12.259], [-2.5, 10.197, 14.17], [2.164, 6.373, 14.194], [-0.151, 3.462, 14.279], [-0.696, 5.459, 14.204], [2.913, 4.522, 14.33], [-4.036, 4.829, 14.294], [-4.648, 6.778, 14.347], [-7.639, 5.693, 14.422], [-3.145, 2.459, 14.372], [0.575, 1.525, 14.434], [-1.577, 7.604, 14.431], [-5.365, 8.841, 14.444], [-0.065, 8.205, 15.546], [-5.445, 3.966, 15.744], [-2.328, 5.026, 15.656], [1.348, 4.04, 15.698], [0.613, 6.16, 15.837], [-3.742, 9.262, 15.726], [-0.915, 0.777, 15.699], [-1.601, 2.925, 15.824], [-3.113, 7.113, 15.834], [-6.894, 8.253, 15.895], [-4.625, 11.33, 15.878], [-6.045, 6.118, 15.795], [-3.284, 2.527, 17.331], [-3.89, 4.695, 17.201], [-1.602, 7.827, 17.328], [-7.606, 5.753, 17.38], [2.722, 4.647, 17.379], [-0.076, 3.634, 17.353], [-4.746, 6.77, 17.433], [-5.335, 8.927, 17.309], [-1.033, 5.638, 17.37], [0.458, 1.477, 17.318], [-2.5, 9.896, 17.351], [2.162, 6.83, 17.275], [-6.227, 6.24, 19.032], [-0.882, 0.761, 18.952], [-1.617, 2.884, 18.717], [-5.397, 4.156, 18.778], [-4.599, 11.287, 18.751], [0.595, 6.286, 18.777], [-3.062, 7.071, 18.771], [-6.952, 8.36, 18.848], [-0.26, 8.334, 18.962], [-3.892, 9.163, 18.958], [1.27, 4.176, 19.007], [-2.504, 4.925, 18.922], [-2.308, 9.787, 20.357], [2.954, 4.437, 20.353], [2.038, 6.51, 20.455], [-1.788, 7.634, 20.466], [-5.453, 8.604, 20.499], [-0.231, 3.43, 20.432], [-4.005, 4.384, 20.487], [-7.74, 5.483, 20.43], [-0.888, 5.598, 20.28], [-4.587, 6.547, 20.41], [0.68, 1.306, 20.484], [-3.069, 2.345, 20.353], [-3.329, 7.252, 22.059], [-6.935, 8.381, 22.019], [1.354, 4.156, 21.883], [-2.496, 5.171, 21.886], [-6.25, 6.225, 21.93], [-0.999, 0.981, 21.887], [-0.21, 8.337, 21.842], [-3.919, 9.395, 21.92], [-1.773, 3.075, 22.0], [-5.582, 4.084, 22.057], [-4.778, 11.498, 21.977], [0.403, 6.187, 21.941]]}, "structure_relaxed_in_r2scan": {"lattice_angstrom": [[4.501, 6.324, 0.0], [-9.002, 6.324, 0.0], [-2.438, -1.862, 40.146]], "species": ["Nb", "Nb", "Nb", "Nb", "Nb", "N", "N", "N", "Nb", "N", "N", "N", "Nb", "N", "Nb", "Nb", "N", "N", "N", "N", "Nb", "Nb", "N", "Nb", "Nb", "Nb", "N", "N", "N", "N", "N", "Nb", "Nb", "N", "Nb", "Nb", "Se", "Se", "Se", "Cd", "Cd", "Se", "Cd", "Cd", "Cd", "Te", "Te", "Te", "Cd", "Se", "Cd", "Se", "Cd", "Se", "Cd", "Cd", "Te", "Cd", "Te", "Cd", "Te", "Se", "Cd", "Se", "Cd", "Se", "Cd", "Cd", "Te", "Cd", "Te", "Cd", "Te", "Se", "Cd", "Se", "Cd", "Se", "Cd", "Cd", "Te", "Cd", "Te", "Cd", "Te", "Se", "Cd", "Se", "Cd", "Se", "Cd", "Cd", "Cd", "Cd", "Te", "Te", "Te", "Cd", "Cd", "Cd", "Se", "Se", "Se", "Se", "Se", "Nb", "Nb", "N", "Nb", "N", "Nb", "N", "N", "N", "Nb", "N", "Nb", "Nb", "N", "N", "Nb", "N", "N", "N", "Nb", "Nb", "N", "Nb", "Nb", "N", "Nb", "N", "N", "N", "N", "N", "Nb", "Nb", "Nb", "Nb", "Nb", "Nb", "N", "Nb", "N", "Nb", "N", "Nb", "N", "Nb", "N", "Nb", "N", "Nb", "N", "Nb", "N", "Nb", "N", "Nb", "N", "Nb", "N", "Nb", "N", "Nb", "N", "Nb", "N", "Nb", "N", "Nb", "N", "Nb", "N", "Nb", "N"], "cartesian_positions_angstrom": [[-5.912, 9.508, -16.76], [1.514, 7.375, -16.763], [-2.669, 10.622, -16.592], [-1.415, 6.378, -16.524], [0.212, 2.166, -16.687], [-3.636, 3.289, -16.745], [-0.685, 4.269, -16.795], [2.517, 5.356, -16.708], [-4.508, 5.402, -16.56], [-8.194, 6.324, -16.672], [-2.238, 8.424, -16.621], [-5.017, 7.522, -16.647], [0.846, 5.003, -15.323], [-1.456, 1.73, -15.241], [-2.162, 3.96, -15.178], [-0.75, 9.249, -15.2], [1.712, 2.906, -15.151], [-0.01, 7.087, -15.099], [-4.355, 10.159, -15.174], [-3.009, 6.049, -15.047], [3.888, 5.944, -15.045], [-6.628, 7.044, -15.177], [-5.945, 4.976, -14.864], [-3.677, 8.169, -14.81], [0.133, 2.237, -13.884], [1.604, 7.359, -13.825], [-0.558, 4.272, -13.811], [-5.204, 7.717, -13.766], [-3.639, 3.241, -13.779], [-2.164, 8.625, -13.662], [2.264, 5.463, -13.697], [-5.87, 9.959, -13.635], [-4.166, 5.105, -13.516], [-8.164, 6.632, -13.599], [-1.328, 6.104, -13.604], [-3.23, 11.011, -13.418], [0.355, 6.896, -11.612], [-2.595, 5.247, -11.478], [-5.881, 5.138, -11.505], [-1.577, 2.534, -11.502], [-1.503, 8.83, -11.478], [-4.665, 10.426, -11.342], [1.638, 2.484, -11.405], [-4.55, 12.138, -9.173], [-4.497, 6.131, -9.238], [-1.995, 1.573, -8.825], [-2.384, 8.002, -8.914], [-6.874, 7.669, -8.902], [0.029, 6.662, -8.66], [-4.474, 4.787, -6.81], [-2.24, 9.697, -6.701], [-4.563, 11.002, -6.705], [2.209, 3.211, -6.805], [0.037, 4.786, -6.746], [-2.221, 3.366, -6.692], [-4.501, 6.213, -4.5], [-2.25, 7.905, -4.5], [-4.501, 12.537, -4.5], [-6.751, 7.905, -4.5], [0.0, 6.213, -4.5], [2.25, 7.905, -4.5], [-4.501, 4.744, -2.25], [-2.25, 9.598, -2.25], [-4.501, 11.068, -2.25], [2.25, 3.273, -2.25], [0.0, 4.744, -2.25], [-2.25, 3.273, -2.25], [-4.501, 6.213, 0.0], [-2.25, 7.905, 0.0], [-4.501, 12.537, 0.0], [-6.751, 7.905, 0.0], [0.0, 6.213, 0.0], [2.25, 7.905, 0.0], [-4.501, 4.744, 2.25], [-2.25, 9.598, 2.25], [-4.501, 11.068, 2.25], [2.25, 3.273, 2.25], [0.0, 4.744, 2.25], [-2.25, 3.273, 2.25], [-4.501, 6.213, 4.5], [-2.25, 7.905, 4.5], [-4.501, 12.537, 4.5], [-6.751, 7.905, 4.5], [0.0, 6.213, 4.5], [2.25, 7.905, 4.5], [-4.536, 4.662, 6.662], [-2.284, 9.517, 6.83], [-4.507, 11.05, 6.77], [2.288, 3.206, 6.812], [0.055, 4.684, 6.708], [-2.234, 3.277, 6.729], [0.091, 6.431, 8.658], [-4.447, 6.415, 8.568], [-0.106, 0.241, 8.663], [-2.306, 1.837, 9.096], [-6.722, 7.89, 9.167], [-2.206, 7.892, 9.138], [-6.823, 8.172, 12.032], [-2.479, 2.482, 12.092], [-1.9, 7.816, 12.112], [0.668, 6.163, 12.027], [-5.525, 4.218, 12.125], [-4.147, 9.394, 12.198], [-2.428, 5.097, 12.128], [-0.517, 0.698, 12.197], [-2.532, 10.243, 14.199], [2.133, 6.387, 14.201], [-0.13, 3.445, 14.164], [-0.631, 5.416, 14.137], [2.92, 4.531, 14.281], [-4.114, 4.888, 14.191], [-4.654, 6.764, 14.361], [-7.676, 5.726, 14.449], [-3.091, 2.368, 14.348], [0.51, 1.534, 14.439], [-1.578, 7.635, 14.367], [-5.401, 8.964, 14.437], [-0.079, 8.154, 15.495], [-5.379, 3.949, 15.649], [-2.373, 5.023, 15.547], [1.295, 4.144, 15.661], [0.598, 6.215, 15.837], [-3.767, 9.253, 15.718], [-0.957, 0.795, 15.82], [-1.597, 2.947, 15.788], [-3.054, 7.089, 15.85], [-6.911, 8.303, 15.832], [-4.644, 11.333, 15.916], [-6.065, 6.084, 15.848], [-3.244, 2.555, 17.264], [-3.951, 4.686, 17.155], [-1.56, 7.897, 17.29], [-7.64, 5.73, 17.419], [2.7, 4.705, 17.318], [-0.104, 3.695, 17.297], [-4.68, 6.834, 17.372], [-5.325, 9.014, 17.355], [-1.126, 5.716, 17.216], [0.481, 1.558, 17.403], [-2.411, 9.951, 17.164], [2.142, 6.867, 17.417], [-6.055, 6.103, 18.972], [-0.799, 0.849, 18.979], [-1.594, 2.913, 18.71], [-5.379, 3.996, 18.703], [-4.688, 11.34, 18.808], [0.547, 6.122, 18.711], [-3.053, 7.192, 18.746], [-6.849, 8.251, 18.791], [-0.113, 8.24, 18.933], [-3.779, 9.347, 18.882], [1.396, 4.063, 18.891], [-2.429, 5.076, 18.854], [-2.258, 9.966, 20.391], [2.912, 4.747, 20.428], [1.996, 6.801, 20.275], [-1.764, 7.768, 20.391], [-5.507, 8.912, 20.378], [-0.209, 3.598, 20.352], [-4.061, 4.679, 20.357], [-7.671, 5.682, 20.425], [-0.802, 5.767, 20.336], [-4.562, 6.878, 20.393], [0.718, 1.541, 20.489], [-3.057, 2.638, 20.37], [-3.23, 7.323, 22.076], [-6.721, 8.227, 22.05], [1.454, 3.953, 21.822], [-2.502, 5.179, 21.883], [-6.013, 6.102, 21.859], [-0.943, 1.051, 21.86], [-0.121, 8.262, 21.739], [-3.841, 9.46, 21.882], [-1.584, 3.204, 22.007], [-5.349, 4.01, 22.06], [-4.648, 11.643, 22.108], [0.668, 6.153, 21.937]]}}], "notes_on_the_results": {"notes": ["in cells 1 and 2 the two interfaces together are rich in the semiconductor's anions, as the search could choose among a face's endings and add atoms; a real contact with fewer to draw on could have another barrier", "the relaxation of cells 1 and 2 stopped before it had settled, so those values aren't a fully relaxed interface's", "at this strain the contact's ideal crystal is unstable, and distorts in the cell as it does in the bulk; the interface energy is rough, since a thin film needn't distort just as that bulk does, and each 0.03 eV an atom between them is worth about 0.3 J/m², or 27% of the interface energy", "at electron barriers under 0.14 eV the Fermi level is inside r²SCAN's own conduction band, whose electrons may hold the barrier up", "the search could add or remove atoms at the chemical potentials given, as if from a reservoir, and the interface energy includes what that gained; had the two crystals been their only source, with pure elements left over or the alloy's proportions shifted, the same cells would give 1.49 J/m², or less if those elements reacted in turn"]}, "run_times": ["structure search with the learned potential PET-MAD, 5 runs (111 to 181 atoms): 420 to 1,298 s each on 16 vCPUs (AMD EPYC, Intel Xeon).", "r²SCAN relaxation in our DFT code, 3 runs (111 to 177 atoms): 419 to 1,147 s each on 16 vCPUs (AMD EPYC).", "r²SCAN single point in our DFT code (111 atoms): 475 s on 16 vCPUs (AMD EPYC).", "r²SCAN single point in our DFT code, 2 runs (115 to 177 atoms): 257 to 323 s each on 16 vCPUs (AMD EPYC, Intel Xeon).", "relaxation of the strained bulk contact with the learned potential PET-MAD, 3 runs (2 atoms): 20 to 22 s each on 4 vCPUs (AMD EPYC).", "relaxations of a shaken bulk supercell with the learned potential PET-MAD, 3 runs (48 to 72 atoms): 35 to 50 s each on 16 vCPUs (AMD EPYC).", "r²SCAN relaxation of a bulk supercell of the contact in our DFT code, 3 runs (48 to 72 atoms): 8 to 129 s each on 16 vCPUs (AMD EPYC, Intel Xeon).", "r²SCAN single point of a bulk supercell of the contact in our DFT code, 6 runs (48 to 72 atoms): 12 to 181 s each on 16 vCPUs (AMD EPYC, Intel Xeon).", "r²SCAN single points of the bulk references in our DFT code (2 atoms): 8 s on 16 vCPUs (Intel Xeon)."]}